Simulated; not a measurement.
{"material": "amorphous Ge₁₀As₅Te₈₅", "nominal_atomic_percent": {"As": 5.0, "Ge": 10.0, "Te": 85.0}, "how_its_cells_were_made": "A learned potential (a NEP) cooled 6 melts of about 100 atoms (starting temperature 1200 K) at 0.7 K/ps, under 0.3 GPa, and another, PET-MAD, annealed them. VASP, in r²SCAN+rVV10 without spin, then relaxed each glass's atoms and volume at 0 K. The melts were cooled under a load, which was chosen to bring six trial glasses near their measured densities. So fast a quench leaves more disorder than a real glass has, and the composition may really crystallise or unmix.", "cell": "Number 4 of 6. One cell's values scatter about the glass's.", "atoms_in_the_cell": {"As": 6, "Ge": 10, "Te": 86}, "structure": {"method": "A learned potential's quench, last relaxed in r²SCAN+rVV10 by our DFT code.", "cubic_cell_side_angstrom": 15.429, "positions_angstrom": {"As": [[6.5, 4.38, 11.77], [11.92, 8.81, 14.01], [12.49, 0.13, 8.94], [4.37, 5.41, 2.53], [14.53, 1.11, 11.83], [11.47, 6.84, 7.23]], "Ge": [[12.44, 14.38, 2.0], [13.18, 5.07, 15.3], [0.58, 13.03, 6.86], [8.74, 11.35, 10.38], [4.47, 7.56, 1.18], [8.27, 4.52, 10.0], [11.94, 7.66, 4.93], [7.1, 8.07, 9.38], [10.1, 4.32, 13.26], [12.07, 1.5, 4.8]], "Te": [[2.04, 15.16, 6.47], [0.19, 3.03, 3.58], [14.07, 8.75, 10.24], [8.61, 2.16, 8.94], [14.86, 13.8, 12.23], [6.93, 13.21, 13.49], [9.87, 0.18, 15.11], [6.91, 10.53, 2.87], [14.03, 6.46, 7.67], [6.51, 6.14, 3.87], [9.89, 7.73, 3.32], [13.0, 9.87, 0.86], [2.33, 1.52, 2.66], [13.58, 6.91, 13.49], [1.59, 1.86, 12.75], [4.43, 2.54, 4.29], [4.21, 13.79, 7.51], [1.06, 5.3, 11.83], [14.81, 8.17, 2.06], [12.3, 13.18, 10.11], [10.74, 14.5, 12.44], [8.0, 2.73, 13.13], [6.04, 0.07, 10.79], [7.91, 0.19, 5.22], [2.94, 7.74, 6.67], [8.32, 13.54, 0.65], [6.17, 11.68, 9.98], [0.96, 10.94, 15.01], [11.23, 3.64, 6.03], [8.51, 3.19, 5.74], [13.49, 13.37, 6.34], [14.39, 13.37, 3.51], [14.58, 1.47, 5.67], [0.74, 12.42, 9.43], [11.34, 5.41, 1.71], [9.47, 11.78, 12.86], [5.05, 15.17, 1.56], [2.67, 10.51, 9.24], [12.85, 10.07, 5.4], [7.03, 6.66, 13.04], [3.02, 3.46, 6.43], [0.17, 9.12, 6.14], [4.17, 12.53, 1.8], [2.97, 9.28, 2.53], [11.88, 1.54, 2.26], [1.54, 11.32, 5.16], [7.47, 5.95, 7.95], [3.21, 7.26, 14.33], [10.2, 11.36, 0.8], [8.15, 4.01, 3.04], [2.72, 2.0, 9.9], [1.33, 8.43, 10.7], [10.55, 5.4, 10.91], [9.62, 6.21, 14.98], [10.42, 13.01, 3.13], [9.47, 8.79, 10.37], [5.02, 0.15, 14.11], [9.92, 12.82, 8.58], [0.3, 13.38, 0.76], [13.32, 13.99, 14.77], [6.79, 8.73, 0.73], [3.63, 4.48, 14.33], [0.03, 1.77, 15.27], [0.28, 4.48, 0.3], [4.68, 13.68, 4.49], [14.01, 4.01, 11.1], [6.49, 10.03, 7.78], [4.68, 8.99, 4.71], [13.16, 10.45, 12.3], [3.55, 11.76, 14.28], [8.57, 9.56, 5.01], [1.78, 5.64, 5.27], [5.36, 8.01, 11.33], [5.69, 2.27, 9.11], [5.73, 4.13, 0.69], [14.39, 3.59, 8.4], [11.54, 1.59, 10.88], [11.15, 9.42, 7.79], [10.59, 14.9, 5.71], [15.12, 0.68, 9.28], [12.18, 2.93, 14.07], [13.75, 6.17, 3.73], [2.62, 4.86, 9.67], [2.53, 14.5, 13.41], [7.2, 12.8, 5.2], [3.59, 14.32, 10.28]]}}, "density": {"method": "The volume that VASP's r²SCAN+rVV10 gave after the learned potential's quench.", "known_error": "It was about 4% under the measured density in 32 chalcogenide glasses and films.", "g_per_cm3": 5.49}, "thermal_conductivity": {"method": "Calculated by the harmonic theory of Allen and Feldman, in r²SCAN+rVV10 without spin, by our plane-wave PAW DFT code. That relaxed the cell's atoms again at its volume, to 0.003 eV/Å, and found its force constants by perturbation theory, at 300 eV and Γ. They were interpolated to 4×4×4 wavevectors. The long-ranged forces of the Born charges are left out in this cell, and the levels there are smeared by 0.05 eV. A mode's diffusivity sums its couplings to the others by the heat flux, and we gave that sum's delta function a Gaussian's standard deviation of 0.26 meV, which is four spacings of the lower half of the modes. The modes have Bose–Einstein statistics, and the structure is frozen at every temperature. Anharmonicity, the long free paths of sound waves, any electrons' heat and a film's interfaces are left out.", "known_error": "It usually reads low, and it failed its check on changes. For about 35 chalcogenide glasses and films at room temperature, it gave a median of about 0.75 of the measured value, and 0.6 to 1.15 for eight in ten. Most bulk selenides read about 0.7, as did Ge₂Sb₂Te₅, the best-measured film, while one laboratory's films and two Te-rich glasses mostly read high. It followed the changes among bulk Ge–Ga–Se glasses, but among like tellurides it did worse than assuming none. Other temperatures are unchecked, and many such glasses soften or crystallise below 600 K.", "at_300_k_w_per_m_k": 0.126, "along_x_y_and_z_at_300_k_w_per_m_k": [0.124, 0.119, 0.137], "by_temperature_w_per_m_k": {"100 K": 0.12, "150 K": 0.124, "200 K": 0.125, "250 K": 0.126, "300 K": 0.126, "400 K": 0.127, "500 K": 0.127, "600 K": 0.127}, "notes_on_the_results": {"cautions": ["Its response to a field was very uneven, or off by over 10% by the program's estimate, so it was run again without the field."]}}, "run_times": ["r²SCAN+rVV10 relaxation, perturbation theory with a field and Allen–Feldman sums in our DFT code (102 atoms): 3,952 s on 16 vCPUs (AMD EPYC).", "r²SCAN+rVV10 relaxation, perturbation theory and Allen–Feldman sums in our DFT code (102 atoms): 3,656 s on 16 vCPUs (AMD EPYC)."]}